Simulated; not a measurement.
{"formula": "Ca2TiO(PO4)2", "space_group": "Cc", "property": "refractive index and optical absorption", "method": {"name": "r²SCAN by independent particles, moved to HSE06's gap, without excitons, local fields, phonons or spin–orbit coupling", "program": "dft", "known_error": "In our tests on 54 crystals with direct gaps over 1.2 eV, it missed the refractive index measured below the gap by 3% on average, while Abbe numbers were about a quarter too high, and absorption near the edge was often only half the measured."}, "notes": ["The onsets share the error of HSE06's gap. In our tests on 35 oxides of early transition metals to which it gave over 4 eV, HSE06's gap was always wider than the measured one, mostly an edge of absorption, by 1.0 eV on average.", "Coordinates of k are in the reciprocal axes of the conventional cell.", "The remaining notes are on the crystal's structure and ground state.", "In a wide-gap oxide of Ti, V, Nb, Ta, Mo or W, the gap in r²SCAN is typically 0 to 15% below the measured edge of absorption, by our tests."], "structure": {"cell": {"a": 7.155, "b": 15.482, "c": 6.659, "beta": 120.02}, "sites": [["Ca", "4a", 0, 0.0428, 0], ["Ca", "4a", 0.0045, 0.3781, 0.5068], ["Ti", "4a", 0.2376, 0.2467, 0.2414], ["P", "4a", 0.004, 0.1608, 0.5078], ["P", "4a", 0.0038, 0.4265, 0.0073], ["O", "4a", 0.005, 0.2013, 0.0105], ["O", "4a", 0.1168, 0.1038, 0.7236], ["O", "4a", 0.1174, 0.3658, 0.2241], ["O", "4a", 0.1664, 0.2223, 0.4882], ["O", "4a", 0.1753, 0.482, 0.0012], ["O", "4a", 0.3336, 0.0185, 0.5166], ["O", "4a", 0.3441, 0.2762, 0.0259], ["O", "4a", 0.3896, 0.3963, 0.7925], ["O", "4a", 0.3923, 0.1333, 0.2895]], "relaxed_in": "r²SCAN", "starting_structure": "a guess, made by putting other elements into another crystal's structure, and relaxing or resizing it with learned potentials"}, "values": {"refractive_index_at_long_wavelengths": 1.83, "electronic_permittivity": 3.34, "refractive_index_at_589_nm": 1.86, "refractive_index_at_589_nm_by_polarisation": {"at 26° from c": 1.83, "along b": 1.83, "at 56° from a": 1.92}, "birefringence_at_long_wavelengths": 0.083, "birefringence_at_589_nm": 0.094, "abbe_number": 35, "onset_of_direct_absorption_at_1_per_μm_eV": 4.64, "onset_above_band_gap_eV": 0.02, "onset_of_direct_absorption_at_10_per_μm_eV": 5.03, "direct_absorption_at_589_nm_per_μm": 0, "efficiency_of_an_ideal_solar_cell_0.5_μm_thick_by_direct_absorption_percent": 0.0}, "ground_state": {"method": "r²SCAN", "program": "dft", "energy_above_hull_meV_per_atom": 10, "magnetic_order": "none"}, "notes_on_the_results": {"notes": ["Every transition is moved up by 1.28 eV, which makes the least direct gap 4.62 eV, as in HSE06. That is also its band gap.", "The transition across r²SCAN's least direct gap, at the zone-boundary point k = (0, 1, 0), is weak: its Kane energy 2|p|²/m is 0.23 eV, as a mean over polarisations. The first transition at that point whose mean Kane energy is 1 eV or more lies 1.70 eV higher.", "Some polarisation reaches 1 per μm at 4.62 eV, and at 4.86 eV all of them do, a spread of 0.23 eV. The first polarisation lies perpendicular to the bc plane and the last along b, 90° apart.", "Up to 12 eV, the mean ε₂, smoothed, has peaks of 2.6 at 5.6 eV and 3.3 at 9.8 eV."]}, "run_times": {"this_property": ["HSE06 single point with band energies (28 atoms, 20 k-points, bands at 5 k-points): 45 s on 16 vCPUs (AMD EPYC).", "r²SCAN single point with independent-particle optics (28 atoms, 60 k-points, 104 empty bands): 19 min on 4 vCPUs (AMD EPYC).", "r²SCAN single point with independent-particle optics (28 atoms, 60 k-points, 1 k-point for the optics, 72 empty bands): 16 s on 16 vCPUs (AMD EPYC).", "Together these used 91 vCPU-minutes."]}}